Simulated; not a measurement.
{"formula": "Sn5W8O22", "space_group": "P6_3/m", "property": "orbital make-up of the electronic states", "method": {"name": "r²SCAN+U (U = 3 eV on W), with Löwdin's projections of the states", "program": "our DFT code", "known_error": "In our tests on eleven compounds of Cr to Ni, VASP's U, which acts on other orbitals than our DFT code's, gave the d states 1 to 9 points more of the valence edge, in one made the lowest empty state another band's, and moved the d states' centre up by up to 0.4 eV and the anion's p down by up to 0.6 in the five where those were compared, while another choice of orbitals often changes a share by 10 to 60% of itself."}, "notes": ["Our DFT code projects the states on free atoms' orbitals, made orthogonal by Löwdin's method, and our own script averages over energy, so counts and shares are approximate.", "A shell's centre is the mean energy of the middle 80% of its filled states, over all its element's atoms, and its marks are the means around their 10% and 90% points. Its count includes its share of the bonds, so a formally empty shell has one too.", "What a shell has below the lowest energy that is counted, as in the 2s bands of N, O and F, is left out, so its count can be short.", "Energies are from the valence-band top, and states are counted down to −12 eV, or −17 for Sn 5s. A shell may have gaps between its marks, so its centre is a mean and needn't be a level. Weight in a distant band can pull a mark far out, and the centre too.", "The U lowers the filled states of the shell that it acts on and raises the empty ones, so these figures depend on its size.", "The shares of the highest filled and the lowest empty state are means over any states that are degenerate with them. Those within 0.3 eV can differ, since a flatter band nearby can outweigh that state.", "The rest of the states lies in shells that aren't named, such as most elements' outer s, or in no orbital, as between the atoms. Most metals' empty p shells aren't projected on, so their neighbours' counts and shares take in part of that weight.", "These states are calculated without spin–orbit coupling, which would split Sn 5p and W 5d.", "The remaining notes are on the crystal's structure and ground state.", "A U works against bonds between atoms of Mo or W, and favours moments in their place. There are such bonds in this crystal, whose energy above the hull may therefore be much too high, unless the competing phases have them too.", "In our tests on oxides, the gap in r²SCAN with a U missed measured ones by 0.5 eV on average, and was about as often too wide as too narrow."], "values": {"filled_shells": {"Sn 5s": {"electrons_per_atom": 1.6, "centre_eV": -3.87, "lower_mark_eV": -7.9, "upper_mark_eV": -0.4}, "Sn 5p": {"electrons_per_atom": 1.1, "centre_eV": -3.26, "lower_mark_eV": -6.6, "upper_mark_eV": -0.5}, "W 5d": {"electrons_per_atom": 3.5, "centre_eV": -4.36, "lower_mark_eV": -7.0, "upper_mark_eV": -1.0}, "O 2p": {"electrons_per_atom": 4.9, "centre_eV": -4.16, "lower_mark_eV": -6.8, "upper_mark_eV": -1.9}}, "shares_within_0.3_eV_of_the_valence_band_top_percent": {"O 2p": 36, "Sn 5s": 30, "Sn 5p": 17, "W 5d": 14, "the rest": 3}, "shares_within_0.3_eV_of_the_conduction_band_bottom_percent": {"W 5d": 77, "O 2p": 16, "Sn 5p": 4, "the rest": 2}, "shares_of_the_highest_filled_state_percent": {"O 2p": 38, "Sn 5s": 27, "W 5d": 16, "Sn 5p": 16, "the rest": 2}, "shares_of_the_lowest_empty_state_percent": {"W 5d": 86, "O 2p": 12, "Sn 5p": 1, "the rest": 1}}, "structure": {"cell": {"a": 7.739, "c": 18.633}, "sites": [["Sn", "4f", "1/3", "2/3", 0.0682], ["Sn", "6h", 0.1156, 0.3107, 0.25], ["W", "4f", "1/3", "2/3", 0.6701], ["W", "12i", 0.056, 0.2226, 0.56], ["O", "2a", 0, 0, 0.25], ["O", "6h", 0.4662, 0.1658, 0.25], ["O", "12i", 0.0566, 0.2338, 0.1226], ["O", "12i", 0.1221, 0.4645, 0.6245], ["O", "12i", 0.134, 0.72, 0.003]], "relaxed_in": "r²SCAN+U (U = 3 eV on W)", "starting_structure": "a calculated one from the Open Quantum Materials Database"}, "ground_state": {"method": "r²SCAN+U", "program": "our DFT code", "energy_above_hull_meV_per_atom": 27, "magnetic_order": "none"}, "run_times": {"this_property": ["Our DFT code, r²SCAN+U single point with density of states (70 atoms, 48 k-points, 243-point k-mesh for the density of states): 2.5 min on 16 vCPUs (AMD EPYC)."]}}